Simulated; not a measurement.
{"series": "Capture at the levels of N_O–N_O in bixbyite In₂O₃", "what_changes": "the charge", "about": "These values are gathered from the members' own records, and the series may have further members that aren't given here. A pair of members is compared in the methods that have both. The methods disagree on it if two put it in opposite orders, each by more than any stated margin, and it's otherwise too close to tell if one is within that margin. Signs are counted likewise. A percentage is null where the mean size is within the margin. Agreement between methods doesn't show that they're right.", "quantities": [{"quantity": "the level above the valence band, in eV", "methods_and_checks": ["DFT, in supercells of 120 to 224 sites, with the screened hybrid HSE06, r²SCAN with 1/ε∞ of exact exchange (DD-r²SCAN), the middle-range hybrid HISS and plain r²SCAN. Each has its own band edges and its own curves, along the line between the two charges' minima. A small v is a vacancy. HSE06's levels passed their lab check, missing 55 measured ones, mostly in Si, Ge and GaN, by 0.13 eV on average (10% of the gap), while HISS's and r²SCAN's failed it. HSE06's differences within a host missed by 0.14 eV, nearly their own mean size, its only three in oxides were about 0.4 eV too shallow, and no gate oxide or silicon nitride was checked."], "members": [{"member": "(+3/+2)", "HSE06": 1.7, "DD-r²SCAN": 2.09, "HISS": 2.21, "r²SCAN": 0.86}, {"member": "(+2/+1)", "note": "It's outside the gap in r²SCAN.", "HSE06": 2.52, "DD-r²SCAN": 3.1, "HISS": 3.12, "r²SCAN": 1.78}], "agreement": {"margin": 0.03, "all methods": {"on_each_member's_sign": {"disagree": 0}, "on_each_pair's_order": {"disagree": 0}}, "DD-r²SCAN against HSE06": {"on_each_member's_sign": {"disagree": 0}, "on_each_pair's_order": {"disagree": 0}, "mean_difference": 0.485, "mean_absolute_difference_as_percent_of_the_mean_size": 23.0, "mean_absolute_difference_in_changes_between_members_as_percent_of_their_mean_size": 23.2}, "HISS against HSE06": {"on_each_member's_sign": {"disagree": 0}, "on_each_pair's_order": {"disagree": 0}, "mean_difference": 0.555, "mean_absolute_difference_as_percent_of_the_mean_size": 26.3, "mean_absolute_difference_in_changes_between_members_as_percent_of_their_mean_size": 11.0}, "r²SCAN against HSE06": {"on_each_member's_sign": {"disagree": 0}, "on_each_pair's_order": {"disagree": 0}, "mean_difference": -0.79, "mean_absolute_difference_as_percent_of_the_mean_size": 37.4, "mean_absolute_difference_in_changes_between_members_as_percent_of_their_mean_size": 12.2}}}, {"quantity": "the mean of the two charges' relaxation energies, in eV", "methods_and_checks": ["DFT, in supercells of 120 to 224 sites, with the screened hybrid HSE06, r²SCAN with 1/ε∞ of exact exchange (DD-r²SCAN), the middle-range hybrid HISS and plain r²SCAN. Each has its own band edges and its own curves, along the line between the two charges' minima. A small v is a vacancy. These missed their lab check: 20 in HSE06, mostly in GaN, were too large by 0.17 eV on average (53% of their mean), as an offset and not a factor, though changes within a host were good to 28%."], "members": [{"member": "(+3/+2)", "note": "HSE06's, DD-r²SCAN's, HISS's and r²SCAN's rest on an extended curve.", "HSE06": 1.28, "DD-r²SCAN": 1.39, "HISS": 1.46, "r²SCAN": 1.11}, {"member": "(+2/+1)", "note": "HSE06's, DD-r²SCAN's, HISS's and r²SCAN's rest on an extended curve.", "HSE06": 1.14, "DD-r²SCAN": 1.18, "HISS": 1.26, "r²SCAN": 1.01}], "agreement": {"margin": 0.03, "all methods": {"on_each_member's_sign": {"disagree": 0}, "on_each_pair's_order": {"disagree": 0}}, "DD-r²SCAN against HSE06": {"on_each_member's_sign": {"disagree": 0}, "on_each_pair's_order": {"disagree": 0}, "mean_difference": 0.075, "mean_absolute_difference_as_percent_of_the_mean_size": 6.2, "mean_absolute_difference_in_changes_between_members_as_percent_of_their_mean_size": 50.0}, "HISS against HSE06": {"on_each_member's_sign": {"disagree": 0}, "on_each_pair's_order": {"disagree": 0}, "mean_difference": 0.15, "mean_absolute_difference_as_percent_of_the_mean_size": 12.4, "mean_absolute_difference_in_changes_between_members_as_percent_of_their_mean_size": 42.9}, "r²SCAN against HSE06": {"on_each_member's_sign": {"disagree": 0}, "on_each_pair's_order": {"disagree": 0}, "mean_difference": -0.15, "mean_absolute_difference_as_percent_of_the_mean_size": 12.4, "mean_absolute_difference_in_changes_between_members_as_percent_of_their_mean_size": 28.6}}}, {"quantity": "the classical barrier to capturing an electron, in eV, where the level is in the gap and the curves give one under 2.5", "methods_and_checks": ["DFT, in supercells of 120 to 224 sites, with the screened hybrid HSE06, r²SCAN with 1/ε∞ of exact exchange (DD-r²SCAN), the middle-range hybrid HISS and plain r²SCAN. Each has its own band edges and its own curves, along the line between the two charges' minima. A small v is a vacancy. These missed their lab check: half of 16 in HSE06 were 0.12 to 2.3 eV where the measured activation energy is under 0.09, so a high one doesn't show that the real capture is slow."], "members": [{"member": "(+3/+2)", "note": "HSE06's, DD-r²SCAN's, HISS's and r²SCAN's rest on an extended curve.", "HSE06": 0.04, "DD-r²SCAN": 0.0, "HISS": 0.01, "r²SCAN": 0.03}, {"member": "(+2/+1)", "note": "HSE06's rests on an extended curve."}]}, {"quantity": "the classical barrier to capturing a hole, in eV, where the level is in the gap and the curves give one under 2.5", "methods_and_checks": ["DFT, in supercells of 120 to 224 sites, with the screened hybrid HSE06, r²SCAN with 1/ε∞ of exact exchange (DD-r²SCAN), the middle-range hybrid HISS and plain r²SCAN. Each has its own band edges and its own curves, along the line between the two charges' minima. A small v is a vacancy. These missed their lab check: half of 16 in HSE06 were 0.12 to 2.3 eV where the measured activation energy is under 0.09, so a high one doesn't show that the real capture is slow."], "members": [{"member": "(+3/+2)", "HSE06": 0.06, "r²SCAN": 0.01}, {"member": "(+2/+1)"}]}]}